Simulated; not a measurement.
{"formula": "C10H15NO2", "space_group": "P-1", "property": "spin–orbit splittings at the band edges", "method": {"name": "r²SCAN with spin–orbit coupling", "program": "dft", "known_error": "In our tests on 11 semiconductors with no atom heavier than tellurium, r²SCAN's split-off energies were typically 5% under the measured ones (in Carrier and Wei, arXiv:cond-mat/0403409), while its gaps are usually too narrow, and its spin splittings have had only one test against measurement (Sakano et al., arXiv:1205.3005)."}, "notes": ["The bands, and so the gap, were made self-consistent with spin–orbit coupling, with no atom moved.", "The crystal has an inversion, which with time reversal keeps every level twofold, so no band's spins are split.", "Coordinates of k are in the reciprocal axes of the conventional cell.", "The remaining notes are on the crystal's structure and ground state.", "In a crystal of molecules, the gap in r²SCAN+rVV10 was typically 35 to 45% narrower than by G₀W₀ in our tests."], "values": {"r²SCAN_gap_without_the_coupling_eV": 2.7, "r²SCAN_gap_with_the_coupling_eV": 2.7, "valence_top_at": "zone-boundary point k = (0, 0.5, 0.5)", "conduction_bottom_at": "near k = (0.44, 0.47, 0.59)", "valence_spin_splitting_meV": 0, "valence_spin_splitting_coefficient_α_eV_Å": 0, "conduction_spin_splitting_meV": 0, "conduction_spin_splitting_coefficient_α_eV_Å": 0}, "structure": {"cell": {"a": 6.839, "b": 8.54, "c": 8.847, "alpha": 70.29, "beta": 72.46, "gamma": 80.49}, "sites": [["C", "2i", 0.0197, 0.2424, 0.1299], ["C", "2i", 0.0437, 0.9066, 0.7161], ["C", "2i", 0.072, 0.7535, 0.0048], ["C", "2i", 0.2628, 0.8265, 0.973], ["C", "2i", 0.2767, 0.6496, 0.2543], ["C", "2i", 0.2745, 0.9229, 0.6667], ["C", "2i", 0.3186, 0.6796, 0.4007], ["C", "2i", 0.3387, 0.9528, 0.8053], ["C", "2i", 0.3495, 0.4733, 0.2466], ["C", "2i", 0.3627, 0.7781, 0.0924], ["H", "2i", -0.0045, 0.8915, 0.615], ["H", "2i", 0.0331, 0.6419, 0.8369], ["H", "2i", 0.0363, 0.9788, 0.2596], ["H", "2i", 0.1865, 0.2427, 0.0816], ["H", "2i", 0.2433, 0.5903, 0.5174], ["H", "2i", 0.2631, 0.806, 0.404], ["H", "2i", 0.2772, 0.3826, 0.364], ["H", "2i", 0.2756, 0.0775, 0.8127], ["H", "2i", 0.3134, 0.4517, 0.1435], ["H", "2i", 0.3181, 0.0265, 0.5524], ["H", "2i", 0.3568, 0.8095, 0.6408], ["H", "2i", 0.4842, 0.6648, 0.3862], ["H", "2i", 0.5058, 0.9536, 0.7761], ["H", "2i", 0.5081, 0.8257, 0.0744], ["H", "2i", 0.5161, 0.4575, 0.2263], ["O", "2i", 0.0512, 0.6708, 0.2912], ["O", "2i", 0.1925, 0.3913, 0.7944], ["N", "2i", 0.0253, 0.326, 0.8419]], "relaxed_in": "r²SCAN+rVV10", "starting_structure": "a measured one from the Crystallography Open Database"}, "ground_state": {"method": "r²SCAN+rVV10", "program": "dft", "energy_above_hull_meV_per_atom": 249, "magnetic_order": "none"}, "notes_on_the_results": {"notes": ["Without the coupling, neither edge is a threefold level that lies clear of the other bands, so no split-off energy is given."]}, "run_times": {"this_property": ["r²SCAN single point, 2 runs (56 atoms): 6 s (24 k-points) and 35 s (96 k-points) on 16 vCPUs.", "r²SCAN single point with band energies, 3 runs (56 atoms, 24 k-points): from 14 s (bands at 93 k-points) to 22 s (bands at 30 k-points) on 16 vCPUs, summing to 54 s.", "r²SCAN+SOC single point with band energies (56 atoms, 24 k-points, with a search for the band edges over many further k-points): 19 s on 16 vCPUs (AMD EPYC).", "Together these used 30 vCPU-minutes."]}}